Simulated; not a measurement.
{"formula": "ZnInPS", "space_group": "R3m", "property": "surface energy and band edges", "of": {"face": "(0 1 -1 8)", "terminations": ["ZnInPS, with ZnInPS at 2.00 Å beneath it as cut", "ZnInPS, with ZnInPS at 2.00 Å beneath it as cut"]}, "method": {"name": "r²SCAN on a slab", "program": "dft"}, "notes": ["The cut breaks 2.2 In–P (2.49 Å), 2.2 In–S (2.54 Å), 2.2 Zn–P (2.34 Å) and 2.2 Zn–S (2.45 Å) bonds per nm², for the two new faces together.", "The slab's two sides end in the same planes, but their atoms may lie differently, so its energy and stress are their means, and any pair of numbers has one for each.", "The slab is bare and stoichiometric. A learned potential (PET-OMat) chose its cut.", "The remaining notes are on the crystal's structure and ground state.", "The gap in r²SCAN is typically 20 to 30% too narrow, by our tests."], "caution": "Some of these results are doubtful; see the notes after them.", "structure": {"cell": {"a": 4.033, "c": 19.538}, "sites": [["Zn", "3a", 0, 0, 0], ["In", "3a", 0, 0, 0.4977], ["P", "3a", 0, 0, 0.1196], ["S", "3a", 0, 0, 0.6279]], "relaxed_in": "r²SCAN", "starting_structure": "a calculated one from the Alexandria database", "slab": {"atoms": 40, "thickness_A": 20.0, "surface_cell": {"a": 4.03, "b": 11.37, "gamma": 90.0}}}, "values": {"mean_surface_energy_J_per_m2": null, "ionisation_energy_eV": null, "electron_affinity_eV": null}, "ground_state": {"method": "r²SCAN", "program": "dft", "energy_above_hull_meV_per_atom": 67, "magnetic_order": "none"}, "notes_on_the_results": {"notes": ["As cut, the slab has an electric field inside, from a polar cut or from charge that passes between its sides, and it wasn't relaxed. Another termination of this face needn't have one. Such a field tilts a slab's levels, and makes its energy depend on its thickness. So its figures are unreliable, and none is given as a value."], "on_the_method": {"known_error": "None applies, since it gives no value."}}, "run_times": {"this_property": ["The learned potential PET-OMat, first guess at the structure, which DFT may not use (4 atoms): 10 s on 4 vCPUs (Intel Xeon).", "The learned potential PET-OMat, screening and relaxations of candidate slabs, 4 runs (at most 128 atoms): from 28 s (1 face) to 3.3 min (12 faces) on 16 vCPUs (AMD EPYC), summing to 5.5 min.", "r²SCAN relaxation in a fixed cell, 5 runs (cell with vacuum): from 8 s (20 atoms, 16 k-points, 5 steps) to 73 s (28 atoms, 81 k-points, 2 steps) on 16 vCPUs, summing to 2.7 min.", "r²SCAN single point, 10 runs: from 4 s (4 atoms, 120 k-points) to 63 s (28 atoms, 15 k-points, cell with vacuum) on 4 vCPUs, summing to 3.3 min.", "r²SCAN single point, 8 runs: from 9 s (20 atoms, 49 k-points, cell with vacuum) to 2.3 min (28 atoms, 112 k-points, cell with vacuum) on 16 vCPUs, summing to 6.8 min.", "r²SCAN single point with band energies, 2 runs (cell with vacuum): 31 s (40 atoms, 9 k-points, bands at 20 k-points) and 2.2 min (28 atoms, 112 k-points, bands at 32 k-points) on 16 vCPUs (AMD EPYC).", "r²SCAN single point with band energies, 2 runs (4 atoms, bands at 1 k-point): 4 s (196 k-points) and 4 s (108 k-points) on 4 vCPUs (AMD EPYC).", "HSE06 single point (4 atoms, 196 k-points): 8 s on 16 vCPUs (AMD EPYC).", "HSE06 single point, 2 runs (cell with vacuum): 13 s (28 atoms, 4 k-points) and 24 s (20 atoms, 15 k-points) on 16 vCPUs (AMD EPYC).", "Together these used 5.1 vCPU-hours.", "These runs were for 4 cuts of its faces together."]}}